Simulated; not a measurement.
{"formula": "C10H11N3O4", "space_group": "P-1", "property": "Bader charges", "method": {"name": "r²SCAN+rVV10, with Bader's analysis of the density", "program": "our DFT code", "known_error": "In our tests on over 100 crystals, our DFT code's and VASP's mean charges of an element differed by 0.01 e in the median, and by about 0.3 e at most, in perchlorates, where our DFT code's match a calculation with all the electrons."}, "notes": ["Sites are numbered by element in the order of the structure's list, and are given only where an element's atoms differ by 0.05 e or more.", "A Bader charge is not an oxidation state: in a salt it's usually smaller, and in an alloy it also counts how the atoms share the space.", "Our own script averages the atoms' charges, and gives any maximum of the density on a bond between two like atoms of a non-metal or metalloid to those atoms.", "The remaining notes are on the crystal's structure and ground state.", "In a crystal of molecules, the gap in r²SCAN+rVV10 was typically 35 to 45% narrower than by G₀W₀ in our tests."], "values": {"mean_charges_e": {"C": 0.57, "H": 0.22, "O": -1.25, "N": -1.05}, "charges_of_unlike_sites_e": {"C1": 0.0, "C2": 1.67, "C3": 1.49, "C4": -0.02, "C5": -0.04, "C6": 0.01, "C7": 0.55, "C8": 0.56, "C9": 1.51, "C10": -0.02, "H1": 0.07, "H2": 0.55, "H3": 0.63, "H4": 0.07, "H5": 0.08, "H6": 0.07, "H7": 0.54, "H8": 0.11, "H9": 0.06, "H10": 0.11, "H11": 0.15, "N1": -1.32, "N2": -0.92, "N3": -0.9}, "mean_basin_volumes_Å3": {"C": 8.2, "H": 4.8, "O": 17.3, "N": 12.9}}, "structure": {"cell": {"a": 4.796, "b": 8.549, "c": 12.202, "alpha": 86.45, "beta": 82.05, "gamma": 82.39}, "sites": [["C", "2i", 0.0542, 0.4734, 0.2525], ["C", "2i", 0.0557, 0.665, 0.5631], ["C", "2i", 0.066, 0.4313, 0.8415], ["C", "2i", 0.1221, 0.0064, 0.1451], ["C", "2i", 0.1317, 0.8936, 0.8343], ["C", "2i", 0.1668, 0.5465, 0.6481], ["C", "2i", 0.1981, 0.8957, 0.2269], ["C", "2i", 0.2054, 0.023, 0.6553], ["C", "2i", 0.2379, 0.7778, 0.9198], ["C", "2i", 0.2999, 0.9096, 0.7326], ["H", "2i", 0.1492, 0.358, 0.2219], ["H", "2i", 0.1708, 0.2748, 0.0149], ["H", "2i", 0.1442, 0.7518, 0.4153], ["H", "2i", 0.2314, 0.5276, 0.2748], ["H", "2i", 0.2469, 0.4354, 0.6084], ["H", "2i", 0.2583, 0.013, 0.0669], ["H", "2i", 0.342, 0.6063, 0.0835], ["H", "2i", 0.3266, 0.0402, 0.5745], ["H", "2i", 0.3546, 0.5891, 0.6717], ["H", "2i", 0.3926, 0.8146, 0.2139], ["H", "2i", 0.5, 0.8357, 0.7126], ["O", "2i", 0.1657, 0.2461, 0.4201], ["O", "2i", 0.2266, 0.6649, 0.4685], ["O", "2i", 0.3221, 0.4006, 0.8485], ["O", "2i", 0.4946, 0.7438, 0.926], ["N", "2i", 0.0377, 0.8811, 0.3247], ["N", "2i", 0.041, 0.7163, 0.9927], ["N", "2i", 0.1296, 0.6176, 0.0776]], "relaxed_in": "r²SCAN+rVV10", "starting_structure": "a measured one from the Crystallography Open Database"}, "ground_state": {"method": "r²SCAN+rVV10", "program": "our DFT code", "energy_above_hull_meV_per_atom": 210, "magnetic_order": "none"}, "notes_on_the_results": {"notes": ["The remaining notes are on the crystal's structure and ground state.", "Its volume ends 6% smaller than in the measured structure from which it began. The calculation leaves out thermal and zero-point expansion."]}, "run_times": {"this_property": ["Our DFT code, r²SCAN+rVV10 single point with Bader charges (56 atoms, 96 k-points): 32 s on 16 vCPUs (AMD EPYC)."]}}